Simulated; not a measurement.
{"formula": "Cs3Pu2Br9", "space_group": "P-3m1", "property": "relaxed structure and formation energy", "method": {"name": "r²SCAN+rVV10", "program": "dft", "known_error": "On compounds of Pa to Cm in our tests, with or without rVV10, it missed over 50 measured formation enthalpies by 0.07 to 0.08 eV per atom and 147 volumes by 2.2% on average."}, "notes": ["A learned potential took the relaxation's first steps, and DFT finished it. No distortion of lower symmetry was looked for, except any that an order of spins or orbitals brings, so the crystal may be unstable against one.", "The values with spin–orbit coupling rest on a further run, with no atom moved and the spins started along c. All the others leave it out. With Pa to Cm we haven't tested the coupling's effect on the formation energy against measurement, and it can differ much between functionals and between programs.", "The hull is built from a list of measured and predicted phases of these elements, in the same method. Most of those were relaxed by a learned potential and then loosely by DFT, which in a few left the potential's cell as it was.", "In our tests the cohesive energies of Th to Cm missed by up to 1 eV per atom.", "The density takes Pu's mass number as 244.", "A label such as Cs1 counts that element's sites, in the structure's order.", "The formation energy is relative to bcc Cs, distorted δ-Pu (not its usual form, antiferromagnetic in r²SCAN+rVV10, unlike the real metal) and solid Br₂.", "A partly filled 5f shell has several states in r²SCAN, and a calculation can end in one that is up to 0.1 eV per atom above the lowest, with another gap and another ranking of the magnetic orders.", "The moments on plutonium are the spins alone, without the orbital moment, which opposes the spin and is usually as large or larger. The real moments on plutonium, and their order, may be quite different, or they may vanish. With five 5f electrons plutonium's real moment is about 1 μB at most, and with six it is zero, so a larger spin here doesn't mean a larger real moment.", "Plutonium has no stable isotope, so this crystal is radioactive.", "Its gap is called direct or indirect in the zone of the magnetic cell, which is twice as large as the crystal's primitive cell and folds its bands. r²SCAN puts the filled 5f levels of plutonium too high and the empty ones too low, so the real gap may be much wider than r²SCAN's, as it was by 1.5 to 2 eV in our tests of three dioxides.", "With spin–orbit coupling a gap in r²SCAN+rVV10 is usually too narrow, so it needn't be nearer the real one than the gap without.", "r²SCAN+rVV10 can choose the wrong magnetic order, or give one to a crystal that really has none."], "values": {"formation_energy_eV_per_atom": -2.007, "energy_above_hull_meV_per_atom": 24, "cohesive_energy_eV_per_atom": 3.66, "band_gap_eV": 1.07, "gap_is_direct": true, "least_direct_gap_eV": 1.07, "density_g_per_cm3": 5.01, "volume_Å3_per_atom": 38.02, "magnetic_order": "antiferromagnetic", "kind_of_order_is_decided_in_this_method": true, "net_moment_μB_per_formula_unit": 0.0, "formation_energy_with_spin_orbit_eV_per_atom": -1.992, "band_gap_with_spin_orbit_eV": 0.9, "dimensions_of_bonding": 3, "is_polar": false, "nearest_neighbours_Å": {"Pu–Br": 2.76, "Cs–Br": 3.88}, "neighbours": {"Cs1": "12 Br (6 at 3.95 and 6 at 3.98 Å) [CsBr₁₂ cuboctahedron]", "Cs2": "12 Br (3 at 3.88, 6 at 3.95 and 3 at 4.15 Å) [CsBr₁₂ cuboctahedron]", "Pu": "6 Br (3 at 2.76 and 3 at 2.94 Å) [PuBr₆ octahedron, angles 84 to 95°]", "Br1": "2 Pu at 2.94 Å (180° apart) and 4 Cs (2 at 3.95 and 2 at 4.15 Å)", "Br2": "1 Pu at 2.76 Å and 4 Cs (1 at 3.88, 2 at 3.95 and 1 at 3.98 Å)"}, "lowest_mixture_of_other_formulas": [{"formula": "Cs3PuBr6", "space_group": "P2_1/c", "share_of_atoms": 0.571, "formation_energy_eV_per_atom": -2.055, "structure_is_by_analogy": true}, {"formula": "CsPu2Br7", "space_group": "Pnma", "share_of_atoms": 0.429, "formation_energy_eV_per_atom": -1.999, "structure_is_by_analogy": true}], "energy_above_that_mixture_meV_per_atom": 24}, "structure": {"cell": {"a": 7.891, "c": 9.869}, "sites": [["Cs", "1a", 0, 0, 0], ["Cs", "2d", "1/3", "2/3", 0.3518], ["Pu", "2d", "1/3", "2/3", 0.8123], ["Br", "3e", 0.5, 0, 0], ["Br", "6i", 0.1616, 0.8384, 0.6645]], "relaxed_in": "r²SCAN+rVV10", "before_relaxation": {"source": "a calculated one, made by putting other elements into a structure from the Materials Project or the Crystallography Open Database and relaxing it with the learned potential PET-OMat", "space_group": "P-3m1", "cell": {"a": 8.174, "c": 10.202}, "sites": [["Cs", "1a", 0, 0, 0], ["Cs", "2d", "1/3", "2/3", 0.3657], ["Pu", "2d", "1/3", "2/3", 0.8244], ["Br", "3e", 0.5, 0, 0], ["Br", "6i", 0.1686, 0.8314, 0.6757]]}}, "notes_on_the_results": {"notes": ["Through its 6 Br, Pu shares corners with 3 Pu (Pu–Br–Pu 180°). That count leaves out Cs.", "Another structure of this formula, one from Alexandria in space group R-3c, lies 16 meV per atom below the crystal. That structure has a formation energy of −2.023 eV per atom and 37.4 Å³ per atom, and is listed with 28 atoms in its primitive cell. On its own mesh of k-points, that structure's gap is 1.0 eV in r²SCAN+rVV10 (a full calculation may find another magnetic order, and a gap that differs by about 1 eV).", "In its magnetic order, a distortion strains the crystal by up to 0.3% and shifts atoms by up to 0.05 Å, which is averaged out in the structure that is given. Before that averaging, Pu has 6 Br at 2.76 to 2.96 Å."]}, "run_times": {"relaxation_and_ground_state": ["r²SCAN+rVV10 single point, 2 runs (14 atoms, spin-polarised): 40 s (36 k-points, light settings) and 4.2 min (18 k-points) on 4 vCPUs.", "r²SCAN+rVV10 single point, 14 runs (spin-polarised): from 24 s (14 atoms, 72 k-points, light settings) to 3.4 min (28 atoms, 36 k-points, light settings) on 16 vCPUs, summing to 16 min.", "r²SCAN+rVV10 relaxation, 9 runs (spin-polarised): from 64 s (14 atoms, 240 k-points, 2 steps) to 12 min (28 atoms, 24 k-points, 8 steps) on 16 vCPUs, summing to 65 min.", "r²SCAN+rVV10 single point with band energies, 3 runs (28 atoms, spin-polarised): from 1.7 min (9 k-points, bands at 10 k-points) to 4.9 min (45 k-points, bands at 41 k-points) on 16 vCPUs (Intel Xeon), summing to 10 min.", "r²SCAN+rVV10+SOC single point with band energies, 2 runs (28 atoms, 9 k-points): 11 min (bands at 10 k-points) and 70 min (with a search for the band edges over many further k-points) on 16 vCPUs.", "Together these used 46 vCPU-hours."]}}